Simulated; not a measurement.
{"formula": "LaScO3", "space_group": "Pnma", "property": "point defect", "of": {"defect": "Pr on La's site"}, "method": {"name": "r²SCAN supercell at one k-point, searched from several starting structures in PBEsol, corrected for its size, and set against HSE06's band edges, with the 4f electrons of Pr held in the core, as many as Pr³⁺ has", "program": "VASP 6.6.1, with our DFT code for the band edges and the permittivity, and pydefect 0.10.1 for the correction", "known_error": "This sort of defect wasn't checked systematically, but donors' levels deeper than 0.1 eV were 0.4 eV from measured ones on average, and anion vacancies' 0.6 eV; any level at which the 4f shell of Pr gains or loses an electron is missing, and so is any charge that needs one; formation energies were 0.5 eV off for Schottky and Frenkel pairs, nearly all in halides, and a like calculation of neutral oxygen vacancies was 0.8 eV off."}, "notes": ["Charges from +2 to −2 were calculated, in a supercell of 80 atoms whose images lie 11.4 Å apart. There, at one mean-value k-point, away from Γ, VASP relaxed 15 defect structures with PBEsol, and then, with r²SCAN, the best at each charge that the defect held. A relaxation stops, often at its first step in the second functional, once it is predicted to gain under 4 meV more in the first or 8 meV in the second, and that gain is counted. One that runs out of steps may have up to 50 meV left. The size correction (after Kumagai and Oba) uses a static permittivity of 29 to 31 by axis.", "An electron that might trap itself beside it wasn't sought. Only the nearest neighbours are listed, so longer bonds may be left out. HSE06 often makes so wide a gap too narrow, by a few tenths of an eV or, in the widest, by over 2 eV, so levels may lie further from one edge or both than is given, and one just inside the true gap may be missed. The edges' error also passes into the formation energies of charged states, and of those with a shallow or localised carrier.", "The remaining notes are on the crystal's structure and ground state.", "The gap in r²SCAN is typically 20 to 30% too narrow, by our tests."], "caution": "Some of these results are doubtful; see the notes after them.", "values": {"host_band_gap_eV": 5.85, "stable_charges": [0], "transition_levels": [], "formation_energy_with_fermi_level_at_valence_band_top_eV": {"0": -0.02}, "formation_energy_with_fermi_level_in_mid_gap_eV": -0.02, "growth_for_these_energies": {"favours_the_defect": "most", "chemical_potentials_from_elements_at_0_K_eV": {"Pr": -7.22, "La": -7.56}, "in_equilibrium_with": ["solid PrScO₃ from the Materials Project"]}}, "structure": {"cell": {"a": 5.796, "b": 8.097, "c": 5.678}, "sites": [["La", "4c", 0.0438, 0.25, 0.4891], ["Sc", "4a", 0, 0, 0], ["O", "4c", 0.4679, 0.25, 0.598], ["O", "8d", 0.2042, 0.5522, 0.7043]], "relaxed_in": "r²SCAN", "starting_structure": "a measured one from the Crystallography Open Database"}, "ground_state": {"method": "r²SCAN", "program": "our DFT code", "energy_above_hull_meV_per_atom": 0, "magnetic_order": "none"}, "notes_on_the_results": {"notes": ["Aligned by the mean electrostatic potential, HSE06's valence-band top lies 0.70 eV below r²SCAN's, and its conduction-band bottom 0.62 eV above r²SCAN's, whose gap is 4.53 eV with the supercell's settings. Unless it is said below, a deep level stays put while those edges move, so its depth changes by that edge's shift.", "At a charge of 0, it has 8 O at 2.38 to 2.88 Å, where La had 8 O at 2.39 to 2.89 Å. At a charge of +1 the defect has the localised hole. 60% of its orbital is on one O, with 14% in all on two more O nearby. The first O's 2 bonds to Sc, of 2.11 Å, lengthen by 0.09 Å, its 2 bonds to La, of 2.37 to 2.52 Å, lengthen by 0.13 Å, and its bond to Pr, of 3.36 Å, shortens by 0.04 Å.", "At a charge of +2 it or the atoms near it can rearrange, but the best such structure that was found misses being stable by 0.02 eV where it comes nearest: it has 8 O at 2.35 to 2.92 Å, where La had 8 O at 2.39 to 2.89 Å, and lies 0.4 Å off the site, and one O atom has moved 1.1 Å off its site.", "The following capture's numbers are only for information, and aren't settled, since the energy of one of its two charges isn't. At a charge of +1 the defect can capture an electron from the conduction-band bottom, which frees 5.51 eV. The atoms then move, by 2.3 amu^½ Å in mass-weighted distance, and give 0.77 eV to phonons, so the emission peaks at 4.73 eV. Of that relaxation, 0.22 eV is the correction for the cell's size, mostly for the ions' polarisation beyond it. The motion and its forces are only those within the cell. By the forces that set off that motion, the phonons' mean energy is 53 meV, and so the Huang–Rhys factor is 15. That makes the band 0.48 eV wide at half its height in the cold, and 0.54 eV at 300 K. The two states' parabolas cross 7.3 eV up, which is the classical barrier to capture without light. Any error in HSE06's gap passes into these energies.", "The 4f electrons of Pr are held in the core, so any band edge, level or trapping that they would bring is left out. Much of the conduction-band bottom lies on La, whose 4f levels r²SCAN misplaces, so the defect's levels are less sure than usual.", "A hole traps itself beside it by 0.34 eV, and in the perfect crystal by 0.35 eV, so the defect hardly binds it, and the energy and levels at a charge of +1 aren't counted.", "These numbers aren't settled, and are only for information. With the Fermi level at the valence-band top, the formation energy came out at −0.34 eV at a charge of +2 and −0.36 eV at +1. A localised carrier's energy is from an orbital of the distorted cell without it, and moves with its band edge from r²SCAN to HSE06. Counted from the valence-band top, the runs put the level (+1/0) at 0.34 eV.", "O₂ is taken as no richer than at 1000 K and 1 bar, and all else is at 0 K. When neutral it costs about nothing, so it mixes freely with the host."]}, "run_times": {"this_property": ["Our DFT code, r²SCAN single point (20 atoms, 36 k-points): 10 s on 4 vCPUs (AMD EPYC).", "Our DFT code, HSE06 single point with band energies (20 atoms, 24 k-points, bands at 4 k-points): 71 s on 16 vCPUs (AMD EPYC).", "Our DFT code, r²SCAN single point with band energies (20 atoms, 90 k-points, bands at 4 k-points): 12 s on 4 vCPUs (AMD EPYC).", "Our DFT code, r²SCAN DFPT Γ-point phonons, permittivity and Born charges with their ground state (20 atoms, 36 k-points, further k-points of its own for the field's response): 31 s on 16 vCPUs (AMD EPYC).", "pydefect, finite-size charge corrections, 23 runs: 2 to 5 s each on 4 vCPUs, summing to 68 s.", "Its runs, timed or not, include those on the perfect crystal, and any on an element, but not those behind its hull of competing phases."]}}